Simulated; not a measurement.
{"series": "A molecule breaks one of its bonds on a bare surface (the surface: bare tetragonal W₂N(001), of the β-Mo₂N type)", "what_changes": "the etchant", "about": "These values are gathered from the members' own records, and the series may have further members that aren't given here. A pair of members is compared in the methods that have both. The methods disagree on it if two put it in opposite orders, each by more than any stated margin, and it's otherwise too close to tell if one is within that margin. Signs are counted likewise. A percentage is null where the mean size is within the margin. Agreement between methods doesn't show that they're right.", "quantities": [{"quantity": "the largest rise on the whole way from the reactants to the products, any desorption included, in eV", "methods_and_checks": ["Plane-wave PAW DFT on slabs in the DFT code, with no zero-point terms. A learned potential proposed the structures, r²SCAN+rVV10 converged them, and any other method is a single point on those. This sort of step hasn't been checked against measurements. Where 17 saddles from the same search were set against experiments, mostly for small molecules on silicon and metals, r²SCAN+rVV10's energy from the gas was off by 0.38 eV on average (70% of their mean size), and too low in 16. In a related check of 14 measured bonds of H, O, Cl and I atoms to metals, r²SCAN+rVV10 overbound by a mean 12% (28% in the four with a halogen), where RPBE erred by 5%. RPBE has no dispersion term, so can put a state that dispersion binds, as it does a large adsorbed molecule, far too high. The methods' agreement is therefore also counted without it."], "members": [{"member": "CCl₄", "note": "No saddle was found. Its own record lists a doubt.", "r²SCAN+rVV10": 0.0}, {"member": "CF₄", "note": "Its own record lists a doubt.", "r²SCAN+rVV10": 0.77, "rev-vdW-DF2": 0.63, "RPBE": 1.0}, {"member": "CHF₃", "note": "No path was found."}, {"member": "Cl₂", "note": "No saddle was found. Its own record lists a doubt. Its path starts with one bond already parted, for which no saddle was located.", "r²SCAN+rVV10": 0.0}, {"member": "NF₃", "note": "No saddle was found. Its own record lists a doubt.", "r²SCAN+rVV10": 0.0}, {"member": "XeF₂", "note": "No saddle was found. Its own record lists a doubt.", "r²SCAN+rVV10": 0.0}]}, {"quantity": "the reaction energy, in eV", "methods_and_checks": ["Plane-wave PAW DFT on slabs in the DFT code, with no zero-point terms. A learned potential proposed the structures, r²SCAN+rVV10 converged them, and any other method is a single point on those. This sort of step hasn't been checked against measurements. Where 17 saddles from the same search were set against experiments, mostly for small molecules on silicon and metals, r²SCAN+rVV10's energy from the gas was off by 0.38 eV on average (70% of their mean size), and too low in 16. In a related check of 14 measured bonds of H, O, Cl and I atoms to metals, r²SCAN+rVV10 overbound by a mean 12% (28% in the four with a halogen), where RPBE erred by 5%. RPBE has no dispersion term, so can put a state that dispersion binds, as it does a large adsorbed molecule, far too high. The methods' agreement is therefore also counted without it. A member's note names its product. In a plain one just one of the gas's bonds has parted, no halogen has taken the site of one of the surface's anions, and no two of those have bonded. A product that has reacted further can lie far lower, and so doesn't compare with plain ones."], "members": [{"member": "CCl₄", "note": "Its own record lists a doubt. The value isn't for a plain product, since four of the gas's bonds have parted. A separate search gave no usable product with just one of the gas's bonds parted. Its path ends as C (on 5 W) + 4 Cl (each on 2 W). It's to the lowest product found, which is at another bond or site than the path. The path's own is -11.67 eV in r²SCAN+rVV10. The lowest product found with the same fragments as the path's end is another form of C (on 5 W) + 4 Cl (each on 2 W).", "r²SCAN+rVV10": -12.08, "rev-vdW-DF2": -10.74, "RPBE": -8.99}, {"member": "CF₄", "note": "Its own record lists a doubt. Its path ends as CF₂ (on 1 W) + 2 F (each on 1 W). That has reacted further, for -4.43 eV in r²SCAN+rVV10, and the value is to the lowest product found that hasn't. The lowest product found with no other bond of the gas parted is CF₃ (on 3 W) + F (on 1 W).", "r²SCAN+rVV10": -3.49, "rev-vdW-DF2": -3.01, "RPBE": -2.14}, {"member": "CHF₃", "note": "Its own record lists a doubt. It ends as CHF₂ (on 2 W) + F (on 1 W).", "r²SCAN+rVV10": -3.29, "rev-vdW-DF2": -2.82, "RPBE": -2.09}, {"member": "Cl₂", "note": "Its own record lists a doubt. Its path ends as Cl (on 1 W) + Cl (on 2 W). It's to the lowest product found, which is at another bond or site than the path. The path's own is -6.34 eV in r²SCAN+rVV10. The lowest product found is 2 Cl (each on 2 W).", "r²SCAN+rVV10": -6.43, "rev-vdW-DF2": -5.73, "RPBE": -4.86}, {"member": "NF₃", "note": "Its own record lists a doubt. The value isn't for a plain product, since two of the gas's bonds have parted. A separate search gave no usable product with just one of the gas's bonds parted. Its path ends as 2 F (each on 1 W) + NF (on 1 W). It's to the lowest product found, which is at another bond or site than the path. The path's own is -8.71 eV in r²SCAN+rVV10. The lowest product found with the same fragments as the path's end is another form of 2 F (each on 1 W) + NF (on 1 W). DFT also met a lower product, in which more of the gas's bonds have parted, for a reaction energy of -13.19 eV in r²SCAN+rVV10. Off the path, one of the potential's adsorbed complexes fell in DFT to 3 F (each on 1 W) + N (on 2 W), for a lower reaction energy, of -13.18 eV in r²SCAN+rVV10, which includes any change in the surface's own bonds.", "r²SCAN+rVV10": -9.2, "rev-vdW-DF2": -8.39, "RPBE": -7.71}, {"member": "XeF₂", "note": "Its own record lists a doubt. Its path ends as F (on 1 W) + XeF (on 1 W by its Xe, 2.9 Å away, as an anion with a Bader charge of -0.5). At another site the product's fragments didn't hold, but parted further as DFT relaxed them, for a reaction energy of -8.41 eV in r²SCAN+rVV10.", "r²SCAN+rVV10": -4.69, "rev-vdW-DF2": -4.17, "RPBE": -3.7}], "agreement": {"margin": 0.03, "all methods but RPBE": {"on_each_member's_sign": {"agree": 6, "disagree": 0}, "on_each_pair's_order": {"agree": 15, "disagree": 0}}, "all methods": {"on_each_member's_sign": {"agree": 6, "disagree": 0}, "on_each_pair's_order": {"agree": 15, "disagree": 0}}, "rev-vdW-DF2 against r²SCAN+rVV10": {"on_each_member's_sign": {"agree": 6, "disagree": 0}, "on_each_pair's_order": {"agree": 15, "disagree": 0}, "mean_difference": 0.72, "mean_absolute_difference_as_percent_of_the_mean_size": 11.0, "mean_absolute_difference_in_changes_between_members_as_percent_of_their_mean_size": 8.8}, "RPBE against r²SCAN+rVV10": {"on_each_member's_sign": {"agree": 6, "disagree": 0}, "on_each_pair's_order": {"agree": 15, "disagree": 0}, "mean_difference": 1.61, "mean_absolute_difference_as_percent_of_the_mean_size": 24.7, "mean_absolute_difference_in_changes_between_members_as_percent_of_their_mean_size": 18.7}}}, {"quantity": "the adsorption energy, in eV", "methods_and_checks": ["Plane-wave PAW DFT on slabs in the DFT code, with no zero-point terms. A learned potential proposed the structures, r²SCAN+rVV10 converged them, and any other method is a single point on those. This sort of step hasn't been checked against measurements. Where 17 saddles from the same search were set against experiments, mostly for small molecules on silicon and metals, r²SCAN+rVV10's energy from the gas was off by 0.38 eV on average (70% of their mean size), and too low in 16. In a related check of 14 measured bonds of H, O, Cl and I atoms to metals, r²SCAN+rVV10 overbound by a mean 12% (28% in the four with a halogen), where RPBE erred by 5%. RPBE has no dispersion term, so can put a state that dispersion binds, as it does a large adsorbed molecule, far too high. The methods' agreement is therefore also counted without it."], "members": [{"member": "CF₄", "note": "Its own record lists a doubt.", "r²SCAN+rVV10": -0.28, "rev-vdW-DF2": -0.13, "RPBE": 0.28}, {"member": "CHF₃", "note": "Its own record lists a doubt.", "r²SCAN+rVV10": -0.43, "rev-vdW-DF2": -0.26, "RPBE": 0.23}], "agreement": {"margin": 0.03, "all methods but RPBE": {"on_each_member's_sign": {"agree": 2, "disagree": 0}, "on_each_pair's_order": {"agree": 1, "disagree": 0}}, "all methods": {"on_each_member's_sign": {"agree": 0, "disagree": 2}, "on_each_pair's_order": {"agree": 1, "disagree": 0}}, "rev-vdW-DF2 against r²SCAN+rVV10": {"on_each_member's_sign": {"agree": 2, "disagree": 0}, "on_each_pair's_order": {"agree": 1, "disagree": 0}, "mean_difference": 0.16, "mean_absolute_difference_as_percent_of_the_mean_size": 45.1, "mean_absolute_difference_in_changes_between_members_as_percent_of_their_mean_size": 13.3}, "RPBE against r²SCAN+rVV10": {"on_each_member's_sign": {"agree": 0, "disagree": 2}, "on_each_pair's_order": {"agree": 1, "disagree": 0}, "mean_difference": 0.61, "mean_absolute_difference_as_percent_of_the_mean_size": 171.8, "mean_absolute_difference_in_changes_between_members_as_percent_of_their_mean_size": 66.7}}}]}